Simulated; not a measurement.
{"formula": "SrMn4F12", "space_group": "Im-3m", "property": "magnetic ground state among collinear orders", "method": {"name": "r²SCAN+U (U = 1.7 eV on Mn)", "program": "dft", "known_error": "On oxides and halides with a U in our tests, it told rightly whether a magnet has a net moment or is an antiferromagnet in 158 of 184, missed measured ordered moments by 0.3 μB on average, and gave an order to 10 of 11 that really have none. Its competing phases and elements may have used any of our builds. Put on one zero, their energies agreed within 0.13 meV per atom in nine of ten, but about one magnetic run in fifty ended in another state."}, "notes": ["The moments are spins alone, and a site's is that within a sphere whose radius is about 0.4 of its atom's shortest bond.", "The polarisation is averaged over about 0.1 eV."], "caution": "Some of these results are doubtful; see the notes after them.", "values": {"magnetic_order": "ferromagnetic", "kind_of_order_is_decided_in_this_method": false, "net_moment_μB_per_formula_unit": 18.0, "magnetisation_T": 0.82, "site_moments_μB": {"Mn": 3.88}, "spin_polarisation_at_fermi_level_percent": 100, "whole_band_gap_of_the_insulating_spin_eV": 6.97, "list_of_orders": [{"order": "parallel spins", "energy_meV_per_magnetic_atom": 0}, {"order": "spins opposed in 1/6 of the Mn–Mn pairs at 4.00 Å and 1/3 at 5.66 Å", "energy_meV_per_magnetic_atom": 29}, {"order": "spins opposed in 1/3 of the Mn–Mn pairs at 4.00 Å and 2/3 at 5.66 Å", "energy_meV_per_magnetic_atom": 65}, {"order": "spins opposed in 1/3 of the Mn–Mn pairs at 4.00 Å and half at 5.66 Å", "energy_meV_per_magnetic_atom": 70}, {"order": "spins opposed in all of the Mn–Mn pairs at 4.00 Å and none at 5.66 Å", "energy_meV_per_magnetic_atom": 362}]}, "structure": {"cell": {"a": 8.002}, "sites": [["Sr", "2a", 0, 0, 0], ["Mn", "8c", 0.25, 0.25, 0.25], ["F", "24h", 0, 0.2365, 0.2365]], "relaxed_in": "r²SCAN+U (U = 1.7 eV on Mn)", "starting_structure": "a guess, made by putting other elements into another crystal's structure, and relaxing or resizing it with learned potentials"}, "ground_state": {"method": "r²SCAN+U", "program": "dft", "energy_above_hull_meV_per_atom": 20}, "notes_on_the_results": {"notes": ["By their coarse meshes of k-points, the list's energies can be several meV off.", "The pairs that F bridges at over 140° are Mn–F–Mn at 4.00 Å (171°).", "This is the lowest state found from six collinear starts. The list's distances and energies, per Mn, are from rougher runs with fewer k-points, on the structure relaxed from parallel spins. With the two compared states relaxed and with the full k-points, the best other state of short period (spins opposed in 1/3 of the pairs at 4.00 Å and 2/3 at 5.66 Å) lies 43 meV per Mn higher. An order that turns over less often, as with two layers up and two down, or unevenly, as with one spin in four, lies closer to parallel spins, at +30 meV per Mn with the full k-points, but isn't counted as the best other state. The list leaves out further states, from +124 up.", "The best other state, which lay at +65 meV per Mn in the rougher runs, has relaxed into a structure that differs from the ground state's by a strain of up to 2.1% and shifts of up to 0.12 Å. A start with parallel spins that is relaxed from there reaches no clearly lower form.", "The Mn ions lie on a symmetry axis and, by a rough count from the net moment, may have their d level partly filled, and no run started from a Jahn–Teller distortion that alternates from ion to ion. So r²SCAN+U could have missed a gap that needs such a distortion, or an order of the orbitals or charges.", "The electrons with a U may settle in several states, and this is the lowest that a search found in this cell.", "The ground state's Fermi level lies about 0.7 eV below a gap of about 3.0 eV, with 2 holes between them for every 17 atoms. It is a half-metal, with its gap in the minority spin.", "The crystal comes out as a metal with its U, which suits insulators: a U favours moments, and an order of charges or orbitals that would open a gap can be missed."]}}